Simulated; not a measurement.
{"series": "Crystals of Gd with 1 ligand bound by 2 N, 2 ligands bound by 5 C", "what_changes": "the ligands, or the crystal's form", "about": "These values are gathered from the members' own records, and the series may have further members that aren't given here. A pair of members is compared in the methods that have both. The methods disagree on it if two put it in opposite orders, each by more than any stated margin, and it's otherwise too close to tell if one is within that margin. Signs are counted likewise. A percentage is null where the mean size is within the margin. Agreement between methods doesn't show that they're right.", "quantities": [{"quantity": "the static energy of sublimation, in kJ/mol", "methods_and_checks": ["Plane-wave PAW DFT in VASP 6.6.1, at 520 eV, without spin–orbit coupling. rev-vdW-DF2 relaxed the crystal, with its cell and in its starting symmetry unless a mode at Γ proved clearly unstable, and the free molecule. r²SCAN-D4, r²SCAN+rVV10 and, in all but the dearest crystals, PBE0-D4 are single points on those structures. The compound is taken to stay this crystal and to evaporate whole: melting, other crystal forms, the loss of a ligand and decomposition weren't calculated, so a value doesn't show that it can be sublimed. In a check against measurements, rev-vdW-DF2 met our marks for enthalpies and temperatures, but missed our mark for changes between like compounds. They're mostly halides, carbonyls, cyclopentadienyls and β-diketonates, with no amide or alkoxide. Some vibrations, single points and gases' shapes were redone after its first scores. On 69 measured crystals the enthalpy's mean error was 13% in rev-vdW-DF2, 13% in r²SCAN-D4, 19% in r²SCAN+rVV10 and 11% in PBE0-D4, with biases of +8%, +3%, +17% and +3%. Part of that is the measurements', as two of one compound differ by 13% on average, in the 39 that have several. In rev-vdW-DF2 the change between 92 like pairs was off by 14 kJ/mol (81% of its mean size), with the right sign in 40 of the 53 changes of 10 kJ/mol or more. On 29, the kelvins at which a measured pressure is reached were off by 8%, 12%, 8% and 12%, in that order of methods, and the pressures by a mean 1.0, 1.6, 1.0 and 1.7 powers of ten. For the 16 metal-organics, hypothetical packings included, log10 of the calculated pressure over the measured one averaged +1.2, +1.9, +0.1 and +2.4, and 9 M(acac)3's entropies of sublimation were 12 to 20% too high, which r²SCAN+rVV10's high enthalpies offset. Hypothetical packings were off by 24% in 25 enthalpies and 15% in 6 temperatures, in rev-vdW-DF2. The worst temperature, ZrBr4's, was off by -44%."], "members": [{"member": "Gd(C13H28N3)(C5H5)2 (C13H28N3 is CC(C)N=C([N-]C(C)C)N(C(C)C)C(C)C; C5H5 is c1cc[cH-]c1) in P2_1/c, hypothetical, packed as its analogue in COD 4063067", "rev-vdW-DF2": 143.4, "r²SCAN-D4": 123.9, "r²SCAN+rVV10": 147.4, "PBE0-D4": 118.9}, {"member": "Gd(C9H19N2)(C5Me5)2 (C9H19N2 is CCC(=NC(C)C)[N-]C(C)C; C5Me5 is Cc1c(C)c(C)[c-](C)c1C) in P2_1/c, hypothetical, packed as its analogue in COD 4129587", "rev-vdW-DF2": 152.5, "r²SCAN-D4": 131.0, "r²SCAN+rVV10": 156.9, "PBE0-D4": 121.9}], "agreement": {"margin": 2.0, "all methods": {"on_each_member's_sign": {"agree": 2, "disagree": 0}, "on_each_pair's_order": {"agree": 1, "disagree": 0}}, "r²SCAN-D4 against rev-vdW-DF2": {"on_each_member's_sign": {"agree": 2, "disagree": 0}, "on_each_pair's_order": {"agree": 1, "disagree": 0}, "mean_difference": -20.5, "mean_absolute_difference_as_percent_of_the_mean_size": 13.9, "mean_absolute_difference_in_changes_between_members_as_percent_of_their_mean_size": 22.0}, "r²SCAN+rVV10 against rev-vdW-DF2": {"on_each_member's_sign": {"agree": 2, "disagree": 0}, "on_each_pair's_order": {"agree": 1, "disagree": 0}, "mean_difference": 4.2, "mean_absolute_difference_as_percent_of_the_mean_size": 2.8, "mean_absolute_difference_in_changes_between_members_as_percent_of_their_mean_size": 4.4}, "PBE0-D4 against rev-vdW-DF2": {"on_each_member's_sign": {"agree": 2, "disagree": 0}, "on_each_pair's_order": {"agree": 1, "disagree": 0}, "mean_difference": -27.5, "mean_absolute_difference_as_percent_of_the_mean_size": 18.6, "mean_absolute_difference_in_changes_between_members_as_percent_of_their_mean_size": 67.0}}}]}